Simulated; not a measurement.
{"formula": "LaNiPN", "space_group": "P4/nmm", "property": "electric field gradients and quadrupole couplings", "method": {"name": "r²SCAN", "program": "our DFT code", "known_error": "In our tests on 74 crystals, 83 quadrupole couplings of various elements lay typically 10% from the measured ones, and within 25% four times in five, though small ones can be far off."}, "notes": ["The gradients are for atoms at rest. Vzz is the tensor's principal value of largest size. A coupling is the size of eQVzz/h, for the isotope's tabulated quadrupole moment Q (Stone, IAEA, INDC(NDS)-0833, 2021).", "The gradient at Ni is less sure than the known error says. In our repeats of gradients over 0.3 × 10²¹ V/m² that passed our other checks, our DFT code's and VASP's sizes differed by over a quarter at 17 of 48 sites of Ni and 12 of 44 of Ir, against 4% of all others."], "caution": "Some of these results are doubtful; see the notes after them.", "structure": {"origin_choice": 2, "cell": {"a": 3.818, "c": 8.053}, "sites": [["La", "2c", 0.25, 0.25, 0.3298], ["Ni", "2a", 0.75, 0.25, 0], ["P", "2c", 0.25, 0.25, 0.8542], ["N", "2c", 0.25, 0.25, 0.6406]], "relaxed_in": "r²SCAN", "starting_structure": "a calculated one from the Alexandria database"}, "values": {"sites": {"La": {"Vzz_1e21_V_per_m2": -5.58, "asymmetry": 0.0, "isotope": "139La", "quadrupole_coupling_size_MHz": 27.8, "highest_NQR_line_MHz": 5.96}, "Ni": {"Vzz_1e21_V_per_m2": -0.47, "asymmetry": 0.0, "isotope": "61Ni", "quadrupole_coupling_size_MHz": 1.84, "highest_NQR_line_MHz": 0.922}, "P": {"Vzz_1e21_V_per_m2": 4.19, "asymmetry": 0.0}, "N": {"Vzz_1e21_V_per_m2": 2.61, "asymmetry": 0.0, "Vzz_axis": "along c (towards a neighbouring P)", "isotope": "14N", "quadrupole_coupling_size_MHz": 1.29, "highest_NQR_line_MHz": 0.967}}}, "ground_state": {"method": "r²SCAN", "program": "our DFT code", "energy_above_hull_meV_per_atom": 0, "magnetic_order": "none"}, "notes_on_the_results": {"notes": ["By Löwdin's projections, N's p orbital along the axis of Vzz holds 1.30 electrons, and the two across it 1.46 each on average. These counts move charge from anions to cations, so they compare only between sites with like neighbours, and to about 0.03 electron. In our tests an imbalance of under 0.2 electron followed the gradient poorly.", "At La, Ni and P, a coarser mesh of k-points may change the gradient by up to a quarter, or by 0.04 × 10²¹ V/m² where it is small."]}, "run_times": {"this_property": ["Our DFT code, r²SCAN single point with electric field gradients (8 atoms, 3,150 k-points): 22 s on 16 vCPUs (AMD EPYC).", "Our DFT code, r²SCAN single point with electric field gradients (8 atoms, 1,568 k-points): 29 s on 4 vCPUs (AMD EPYC).", "Our DFT code, r²SCAN single point (8 atoms, 726 k-points): 20 s on 4 vCPUs (AMD EPYC).", "Together these used 9.1 vCPU-minutes."]}}